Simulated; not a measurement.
{"formula": "Cu2HgO4", "space_group": "I4_1/a", "property": "point defect", "of": {"defect": "interstitial H"}, "method": {"name": "HSE06 supercell at one k-point, with the atoms held where r²SCAN left them after a search in PBEsol, and corrected for its size", "program": "VASP 6.6.1, with our DFT code for the band gap and the permittivities, and pydefect 0.10.1 for the correction", "known_error": "Hydrogen's levels were 0.09 eV from measured ones on average in eight semiconductors."}, "notes": ["Charges from +1 to −1 were calculated, in a supercell of 84 atoms whose images lie 10.2 Å apart. There, at one mean-value k-point, away from Γ, VASP relaxed nine defect structures with PBEsol, and then, with r²SCAN, the best at each charge that the defect held. A relaxation stops, often at its first step in the second functional, once it is predicted to gain under 4 meV more in the first or 8 meV in the second, and that gain is counted. One that runs out of steps may have up to 50 meV left. The size correction (after Kumagai and Oba) uses a static permittivity of 14.0 to 18.8 by axis, from our DFT code's perturbation theory with r²SCAN. That functional gives this crystal a direct gap of only 0.51 eV, so the permittivity is a rough one, from a coarse k-mesh that avoids the points of high symmetry.", "Only its likeliest places were calculated, so a lower one may have been missed. Only the nearest neighbours are listed, so longer bonds may be left out."], "caution": "Some of these results are doubtful; see the notes after them.", "values": {"host_band_gap_eV": 1.61, "stable_charges": [1, 0], "transition_levels": [{"charges": "+1/0", "above_valence_band_eV": 1.23, "below_conduction_band_eV": 0.38}]}, "structure": {"origin_choice": 2, "cell": {"a": 5.762, "c": 9.348}, "sites": [["Cu", "8c", 0, 0, 0], ["Hg", "4b", 0, 0.25, 0.625], ["O", "16f", 0.1367, 0.0211, 0.824]], "relaxed_in": "r²SCAN", "starting_structure": "a calculated one, made by putting other elements into a structure from the Materials Project or the Crystallography Open Database and relaxing it with the learned potential PET-OMat"}, "ground_state": {"method": "r²SCAN", "program": "our DFT code", "energy_above_hull_meV_per_atom": 0, "magnetic_order": "none"}, "notes_on_the_results": {"notes": ["VASP then ran HSE06 on two of the defect's structures and on the perfect cell, with the atoms held. Those are the states that were stable in r²SCAN or might become so, and the hybrid hasn't tested any other charge. The valence-band top is the perfect cell's highest level, moved by r²SCAN's step from its k-point to the true top, and the gap of 1.6 eV is HSE06's by our DFT code. These values leave out spin–orbit coupling, which narrows the ground state's gap by 0.02 eV.", "As the Fermi level rises through the gap, the defect's charge goes from +1 to 0. (+1/0) lies 1.23 eV above the valence-band top and 0.38 eV below the conduction-band bottom. No negative state was found to be stable in the gap.", "Counting from the valence-band top, the study from r²SCAN's energies, in the same gap, has (+1/0) not settled.", "At a charge of +1, it has 1 O at 0.99 Å. At a charge of 0, with one unpaired electron and 50% of the atoms' spin on one Cu, it has 1 O at 0.99 Å.", "At a charge of 0, HSE06 leaves a force of 1.4 eV/Å, net of any in the perfect cell, on an atom, so that state might gain up to some tenths of an eV by relaxing.", "The remaining notes are on the crystal's structure and ground state.", "Learned potentials relaxed some other structures of this formula and put them higher, and DFT didn't calculate them, so one may still be lower.", "In r²SCAN, a gap as narrow as this crystal's is often half the real one, or less."]}, "run_times": {"this_property": ["Our DFT code, r²SCAN single point (14 atoms, 4×4×4 k-mesh): 6 s on 4 vCPUs (Intel Xeon).", "Our DFT code, HSE06 single point with band energies (14 atoms, 5×5×5 k-mesh, bands at 1 k-point): 1.8 min on 16 vCPUs (Intel Xeon).", "Our DFT code, r²SCAN single point with band energies (14 atoms, 5×5×5 k-mesh, bands at 4 k-points): 6 s on 4 vCPUs (Intel Xeon).", "Our DFT code, r²SCAN DFPT permittivity and Born charges with their ground state (14 atoms, 4×4×4 k-mesh): 4.7 min on 16 vCPUs (Intel Xeon).", "Our DFT code, r²SCAN DFPT Γ-point phonons with their ground state (14 atoms, 4×4×4 k-mesh): 16 min on 16 vCPUs (Intel Xeon).", "pydefect, finite-size charge corrections, 12 runs: 2 to 3 s each on 4 vCPUs, summing to 26 s.", "Its runs, timed or not, include those on the perfect crystal, and the semilocal search for the defect's structures."]}}